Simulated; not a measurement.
{"formula": "MgF2", "space_group": "P4_2/mnm", "property": "relaxed structure and ground state", "method": {"name": "BLYP", "program": "dft", "in_general": "The crystal is relaxed with density functional theory in a plane-wave PAW code, using BLYP, a GGA functional, with spin. DFT starts from a learned potential's guess (PET-MAD or PET-OMat) where that lies near the starting structure, and from the starting structure too where the guess goes far. A few collinear magnetic orders are tried wherever a moment survives, and the relaxation keeps the starting symmetry unless such an order lowers it. All this is at 0 K, for perfectly ordered crystals, without zero-point energy, spin–orbit coupling, a Hubbard U or long-range dispersion forces."}, "values": {"volume_Å3_per_atom": 11.5, "density_g_per_cm3": 3.0, "formation_energy_eV_per_atom": -3.711, "band_gap_eV": 6.87, "least_direct_gap_eV": 6.87, "magnetic_order": "none"}, "structure": {"cell": {"a": 4.719, "c": 3.1}, "sites": [["Mg", "2a", 0, 0, 0], ["F", "4f", 0.3036, 0.3036, 0]], "relaxed_in": "BLYP", "starting_structure": "a measured one from the Crystallography Open Database", "before_relaxation": {"space_group": "P4_2/mnm", "cell": {"a": 4.625, "c": 3.052}, "sites": [["Mg", "2a", 0, 0, 0], ["F", "4f", 0.303, 0.303, 0]]}}, "measured": ["Measured at an unlisted temperature: a = 4.625 Å and c = 3.052 Å (Baur, Acta Crystallographica, 1956; COD 9007434). The relaxed volume is 5.7% larger. In the measured cell, the relaxed fractional coordinates put every atom within 0.01 Å of its measured place."], "notes_on_the_results": {"notes": ["Relaxed MgF₂: space group P4_2/mnm, 6 atoms in the primitive cell, 11.50 Å³ per atom, 3.00 g/cm³", "Neighbours: Mg has 6 F at 2.03 Å [MgF₆ octahedron, angles 80 to 100°]. F has 3 Mg at 2.03 Å. The shortest Mg–Mg distance is 3.10 Å.", "Formation energy: −3.711 eV per atom, from hcp Mg (space group P6_3/mmc) and F₂ molecules.", "Magnetism: no moments survive from a start with parallel spins.", "Band gap (BLYP): 6.87 eV, direct, at Γ."]}, "run_times": {"this_calculation": ["BLYP single point, 2 runs (6 atoms): 2 s (128 k-points, spin-polarised) and 2 s (512 k-points) on 4 vCPUs (Intel Xeon).", "BLYP relaxation (6 atoms, 128 k-points, 6 steps): 5 s on 4 vCPUs (Intel Xeon).", "BLYP single point with band energies, 2 runs (6 atoms, 128 k-points): 1 s (bands at 3 k-points) and 2 s (bands at 90 k-points) on 4 vCPUs (Intel Xeon).", "Together these used 48 vCPU-seconds."]}}